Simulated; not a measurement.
{"formula": "ZrOTe", "space_group": "P4/nmm", "property": "point defect", "of": {"defect": "O on Te's site"}, "method": {"name": "DD-RSH-CAM supercell at one k-point, with the atoms held where r²SCAN+rVV10 left them after a search in PBEsol, and corrected for its size", "program": "VASP 6.6.1, with our DFT code for the band gap and the permittivities, and pydefect 0.10.1 for the correction"}, "notes": ["Charges from +2 to −2 were calculated, in a supercell of 48 atoms whose images lie 10.3 Å apart. There, at one mean-value k-point, away from Γ, VASP relaxed 15 defect structures with PBEsol, and then, with r²SCAN+rVV10, the best at each charge that the defect held. A relaxation stops, often at its first step in the second functional, once it is predicted to gain under 4 meV more in the first or 8 meV in the second, and that gain is counted. One that runs out of steps may have up to 50 meV left. The size correction (after Kumagai and Oba) uses a static permittivity of 11 to 24 by axis.", "An electron that might trap itself beside it wasn't sought. Only the nearest neighbours are listed, so longer bonds may be left out.", "The remaining notes are on the crystal's structure and ground state.", "With spin–orbit coupling a gap in r²SCAN+rVV10 is usually too narrow, so it needn't be nearer the real one than the gap without."], "caution": "The crystal's structure or ground state is in some doubt; see the notes after the results.", "values": {"host_band_gap_eV": 1.3, "stable_charges": [0], "transition_levels": []}, "structure": {"origin_choice": 2, "cell": {"a": 3.646, "c": 8.987}, "sites": [["Zr", "2c", 0.25, 0.25, 0.1334], ["O", "2a", 0.75, 0.25, 0], ["Te", "2c", 0.25, 0.25, 0.6818]], "relaxed_in": "r²SCAN+rVV10", "starting_structure": "a calculated one from the Alexandria database"}, "ground_state": {"method": "r²SCAN+rVV10", "program": "our DFT code", "energy_above_hull_meV_per_atom": 21, "magnetic_order": "none"}, "notes_on_the_results": {"notes": ["VASP then ran DD-RSH-CAM on one of the defect's structures and on the perfect cell, with the atoms held. Those are the states that were stable in r²SCAN or might become so, and the hybrid hasn't tested any other charge. The valence-band top is the perfect cell's highest level, moved by r²SCAN's step from its k-point to the true top, and the gap of 1.3 eV is DD-RSH-CAM's by our DFT code. These values leave out spin–orbit coupling, which narrows the ground state's gap by 0.23 eV. DD-RSH-CAM's share of exact exchange falls from 100% at short range to 9% at long range, which is the inverse of the crystal's electronic permittivity, and is half way between at 0.4 Å. Where a band edge is made of d levels whose shell isn't full, DD-RSH-CAM's gap can be far too wide: by 1 to 3 eV in the monoxides from MnO to NiO (Liu et al., 2020, J. Phys.: Condens. Matter 32, 015502). In our tests it is 0.7 eV too wide in TiO₂, whose shell is empty, and in LiCoO₂, whose cobalt has no moment, it is 6.5 eV where HSE06 gives 4.2.", "The defect is neutral at every Fermi level, with no level found in the gap. No positive state was found to be stable in the gap. No negative state was found to be stable in the gap.", "Counting from the valence-band top, the study from r²SCAN+rVV10's energies, in HSE06's gap of 1.3 eV, has no level in the gap.", "At a charge of 0, it has 2 Zr at 2.04 Å, 4 O at 2.48 to 3.29 Å and 3 Te at 3.19 to 3.68 Å, where Te had 4 Zr at 3.07 Å, 4 O at 3.39 Å and 4 Te at 3.65 Å (of which 2 Zr are now 3.35 Å away and 1 Te is now 4.16 Å away), and lies 1.1 Å off the site.", "The remaining notes are on the crystal's structure and ground state.", "At its size, the gap in r²SCAN+rVV10 is typically 20 to 40% too narrow, by our tests, and can be under half the real one."], "on_the_method": {"known_error": "This sort of defect wasn't checked systematically, but donors' levels deeper than 0.1 eV were 0.4 eV from measured ones on average, and anion vacancies' 0.2 eV."}}, "run_times": {"this_property": ["Our DFT code, r²SCAN DFPT permittivity and Born charges with their ground state (6 atoms, 196 k-points, 1,176-point k-mesh for the density and further k-points of its own for the field's response): 55 s on 4 vCPUs (AMD EPYC 9R45).", "Our DFT code, RPA@r²SCAN dielectric matrix at one q-point with its ground state (6 atoms, 9 k-points, 1,072 empty bands, 150 eV screening cutoff): 18 s on 16 vCPUs (Intel Xeon).", "Our DFT code, DD-RSH-CAM single point (6 atoms, 128 k-points): 22 s on 16 vCPUs (Intel Xeon).", "Our DFT code, DD-RSH-CAM's screened stand-in single point with band energies (6 atoms, 128 k-points, bands at 2 k-points): 42 s on 16 vCPUs (Intel Xeon).", "Our DFT code, r²SCAN single point, 2 runs (6 atoms): 6 s (100 k-points) and 6 s (294 k-points) on 4 vCPUs (AMD EPYC).", "Our DFT code, r²SCAN single point with band energies, 2 runs (6 atoms, 196 k-points): 7 s (bands at 17 k-points) and 11 s (bands at 123 k-points) on 4 vCPUs (AMD EPYC).", "Our DFT code, HSE06 single point with band energies (6 atoms, 128 k-points, bands at 2 k-points): 37 s on 16 vCPUs (Intel Xeon).", "Our DFT code, r²SCAN single point with band energies (6 atoms, 144 k-points, bands at 4 k-points): 7 s on 4 vCPUs (Intel Xeon).", "Our DFT code, r²SCAN DFPT Γ-point phonons, permittivity and Born charges with their ground state (6 atoms, 196 k-points, 1,176-point k-mesh for the density and further k-points of its own for the field's response): 56 s on 16 vCPUs (Intel Xeon).", "pydefect, finite-size charge corrections, 13 runs: 2 to 3 s each on 4 vCPUs, summing to 29 s.", "Its runs, timed or not, include those on the perfect crystal, and the semilocal search for the defect's structures."]}}